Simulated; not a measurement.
{"material": "amorphous Si₈₄B₁₆ oxynitride with 83% N", "nominal_atomic_percent": {"B": 6.79, "N": 47.78, "O": 9.79, "Si": 35.64}, "how_its_cells_were_made": "The learned potential PET-MAD-S 1.6 cooled 6 melts of about 99 atoms (starting temperature 3800 to 4300 K) at 110 to 120 K/ps, with its pressure corrected to DFT's, to 45% of their starting temperature, and then to 300 K in a few ps. VASP, in r²SCAN+rVV10 without spin, then relaxed each glass's atoms and volume at 0 K. Springs kept the hot anions from pairing. So fast a quench leaves more disorder than a real glass has, and the composition may really crystallise or unmix.", "cell": "Number 6 of 6. One cell's values scatter about the glass's.", "atoms_in_the_cell": {"B": 6, "N": 48, "O": 9, "Si": 36}, "structure": {"method": "A learned potential's quench, last relaxed in r²SCAN+rVV10 by our DFT code.", "cubic_cell_side_angstrom": 10.212, "positions_angstrom": {"B": [[3.08, 7.21, 2.23], [3.94, 8.75, 4.02], [5.68, 8.04, 2.22], [3.01, 9.26, 2.44], [9.55, 9.53, 1.61], [0.65, 0.75, 4.35]], "N": [[3.95, 2.51, 2.7], [5.91, 9.37, 1.5], [6.08, 6.69, 5.79], [6.74, 7.22, 8.7], [7.65, 2.29, 8.39], [6.26, 4.24, 7.0], [6.38, 1.42, 3.09], [9.28, 6.01, 6.95], [3.77, 8.07, 5.22], [8.82, 5.17, 9.22], [5.45, 4.28, 1.88], [7.18, 10.04, 9.11], [5.05, 1.52, 0.29], [4.21, 7.98, 2.73], [1.72, 8.81, 9.14], [7.24, 5.6, 3.98], [4.4, 2.42, 8.12], [8.0, 2.7, 5.54], [5.08, 4.11, 4.68], [10.09, 3.28, 7.48], [9.35, 8.05, 8.76], [1.39, 1.58, 3.39], [3.2, 10.11, 6.98], [3.54, 7.42, 7.54], [0.28, 9.57, 4.32], [0.52, 6.66, 4.24], [3.4, 10.04, 3.71], [3.25, 2.22, 5.43], [0.98, 4.41, 2.28], [7.2, 2.55, 0.77], [4.45, 5.29, 9.22], [0.99, 7.98, 6.61], [1.99, 8.11, 2.47], [2.84, 4.79, 4.12], [0.28, 3.88, 4.64], [4.61, 9.24, 9.35], [8.44, 0.17, 1.73], [9.58, 2.78, 0.14], [2.71, 3.46, 0.13], [3.18, 5.97, 1.39], [2.48, 0.91, 9.38], [9.91, 0.61, 8.86], [1.33, 5.94, 8.54], [5.87, 1.49, 6.1], [5.93, 6.67, 1.51], [8.62, 7.91, 5.21], [3.44, 4.68, 6.99], [6.64, 8.37, 3.4]], "O": [[0.04, 1.37, 5.45], [9.17, 2.51, 2.76], [8.66, 9.96, 6.81], [8.13, 4.93, 1.56], [5.74, 8.97, 7.01], [9.55, 8.27, 2.17], [7.88, 0.19, 4.44], [3.21, 9.95, 1.28], [0.49, 10.07, 1.07]], "Si": [[6.92, 1.55, 4.72], [3.13, 9.67, 8.64], [4.69, 10.01, 0.63], [3.5, 3.95, 5.48], [8.75, 9.65, 8.4], [1.17, 5.14, 3.89], [3.48, 2.21, 9.62], [8.42, 4.08, 0.23], [9.71, 2.9, 5.79], [4.22, 4.11, 3.21], [6.92, 2.67, 6.89], [7.0, 9.95, 2.69], [5.57, 2.39, 1.85], [6.71, 1.45, 9.59], [8.68, 1.83, 1.38], [6.81, 5.44, 2.34], [1.05, 0.07, 9.78], [7.18, 7.27, 4.56], [10.1, 4.95, 8.03], [9.97, 7.04, 5.77], [2.16, 4.59, 1.09], [0.45, 2.99, 3.14], [3.06, 5.9, 8.15], [9.01, 9.56, 5.29], [2.64, 8.52, 6.41], [6.1, 8.75, 8.62], [4.79, 5.66, 0.69], [4.92, 7.68, 6.45], [6.25, 5.06, 5.39], [0.77, 7.67, 8.34], [4.81, 4.15, 7.93], [0.53, 8.13, 3.29], [4.16, 1.37, 6.63], [9.4, 2.22, 8.71], [3.08, 1.5, 3.8], [8.26, 6.69, 8.45]]}}, "density": {"method": "The volume that VASP's r²SCAN+rVV10 gave after the learned potential's quench.", "known_error": "It was 4% from the measured density (root mean square) in 45 oxide glasses and dense films.", "g_per_cm3": 2.95}, "thermal_conductivity": {"method": "Calculated by the harmonic theory of Allen and Feldman, in r²SCAN+rVV10 without spin, by our plane-wave PAW DFT code. That relaxed the cell's atoms again at its volume, to 0.003 eV/Å, and found its force constants by perturbation theory, at 500 eV and Γ. They were interpolated to 4×4×4 wavevectors, with the long-ranged forces of the Born charges. A mode's diffusivity sums its couplings to the others by the heat flux, and we gave that sum's delta function a Gaussian's standard deviation of 1.9 meV, which is four spacings of the lower half of the modes. The modes have Bose–Einstein statistics, and the structure is frozen at every temperature. Anharmonicity, the long free paths of sound waves, any electrons' heat and a film's interfaces are left out.", "known_error": "It usually reads low, and it failed its check on films. For about 55 bulk oxide glasses at room temperature, it gave a median 0.8 of the measured value, and 0.65 to 1.1 for eight in ten. About a quarter of those were measured as diffusivities, which we multiplied by our own heat capacities. For 19 oxide and nitride films the median was 0.8 too, but that range was 0.5 to 1.6, and it predicted the changes between one laboratory's films no better than assuming none. In–Zn and In–Ga–Zn oxides read 0.45 to 0.75, and no oxide of Hf or Zr could be checked. Other temperatures are nearly unchecked, and the cold values can be much lower still, as Si₃N₄'s was at 100 K.", "cautions": ["Some of these results are doubtful; see the notes after them."], "at_300_k_w_per_m_k": 1.33, "along_x_y_and_z_at_300_k_w_per_m_k": [1.29, 1.4, 1.31], "by_temperature_w_per_m_k": {"100 K": 0.475, "150 K": 0.774, "200 K": 1.01, "250 K": 1.19, "300 K": 1.33, "400 K": 1.52, "500 K": 1.64, "600 K": 1.71}, "notes_on_the_results": {"cautions": ["In this cell, halving or doubling the Gaussian changes the value at 100 K by 18%."]}}, "dielectric_response": {"method": "Perturbation theory in r²SCAN+rVV10 by our DFT code, on a shifted 2×2×2 mesh, with the ions' part from the harmonic modes at Γ. One soft mode can dominate that part in a cell.", "known_error": "These weren't themselves checked against measurements. In 356 oxide cells both constants were a median 2% above those of a method in VASP, whose static constant erred by about 25% against measured oxides. That one was 1.6 to 1.8 times too high for five of nine films with much La or Zr, and only 0.4 to 0.6 of the four highest measured constants, those of Nb₂O₅, SrTa₂O₆, LaLuO₃ and a bismuth borate.", "electronic_dielectric_constant": 3.93, "static_dielectric_constant": 7.92, "mean_born_charges_e": {"B": 2.18, "N": -2.37, "O": -1.98, "Si": 3.29}}, "run_times": ["r²SCAN+rVV10 relaxation, perturbation theory with a field and Allen–Feldman sums in our DFT code (99 atoms): 324 s on 16 vCPUs (AMD EPYC)."]}